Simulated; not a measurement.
{"series": "V adatoms on TiN(111), with different endings", "what_changes": "the surface's ending", "about": "These values are gathered from the members' own records, and the series may have further members that aren't given here. A pair of members is compared in the methods that have both. The methods disagree on it if two put it in opposite orders, each by more than any stated margin, and it's otherwise too close to tell if one is within that margin. Signs are counted likewise. A percentage is null where the mean size is within the margin. Agreement between methods doesn't show that they're right.", "quantities": [{"quantity": "adsorption energy, in eV", "methods_and_checks": ["Plane-wave PAW in the DFT code. Sites and paths were searched on a learned potential that was corrected to each member's first method, and were converged in every semilocal one, while any hybrid's values are single points. An adsorption energy is from the clean slab and the free atom, and is negative where the atom binds. Against 26 measured adsorption energies of metal atoms, nearly all on metals, r²SCAN+rVV10's median error is 26% (0.53 eV; always guessing the measured median gives 15%), and it binds too strongly in 21. That misses our mark of 10%."], "members": [{"member": "TiN(111), with a full layer of F in the places of the next N", "note": "Its own record lists a doubt, and the adatom is only metastable on the surface. A rearranged structure has an adsorption energy of -1.55 eV in r²SCAN+rVV10.", "r²SCAN+rVV10": -1.441, "rev-vdW-DF2": -1.689, "RPBE": -1.203}, {"member": "TiN(111), with a full layer of NH in the places of the next N", "note": "Its own record lists a doubt, and the adatom is only metastable on the surface. A rearranged structure has an adsorption energy of -4.71 eV in r²SCAN+rVV10. Its lowest site has opened a bond of the surface's caps.", "r²SCAN+rVV10": -4.571, "rev-vdW-DF2": -5.311, "RPBE": -4.492}, {"member": "TiN(111), with a full layer of O in the places of the next N", "note": "Its own record lists a doubt.", "r²SCAN+rVV10": -4.242, "rev-vdW-DF2": -4.651, "RPBE": -3.785}, {"member": "bare TiN(111), ending in Ti", "note": "Its own record lists a doubt.", "rev-vdW-DF2": -4.486, "r²SCAN+rVV10": -4.226, "RPBE": -3.98}], "agreement": {"margin": 0.02, "all methods": {"on_each_member's_sign": {"agree": 4, "disagree": 0}, "on_each_pair's_order": {"agree": 5, "disagree": 1}}, "rev-vdW-DF2 against r²SCAN+rVV10": {"on_each_member's_sign": {"agree": 4, "disagree": 0}, "on_each_pair's_order": {"agree": 5, "disagree": 0, "too_close_to_tell": 1}, "mean_difference": -0.414, "mean_absolute_difference_as_percent_of_the_mean_size": 11.4, "mean_absolute_difference_in_changes_between_members_as_percent_of_their_mean_size": 17.3}, "RPBE against r²SCAN+rVV10": {"on_each_member's_sign": {"agree": 4, "disagree": 0}, "on_each_pair's_order": {"agree": 5, "disagree": 0, "too_close_to_tell": 1}, "mean_difference": 0.255, "mean_absolute_difference_as_percent_of_the_mean_size": 7.0, "mean_absolute_difference_in_changes_between_members_as_percent_of_their_mean_size": 12.1}}}, {"quantity": "barrier for hopping, in the easiest direction, in eV", "methods_and_checks": ["Plane-wave PAW in the DFT code. Sites and paths were searched on a learned potential that was corrected to each member's first method, and were converged in every semilocal one, while any hybrid's values are single points. A barrier for hopping is the highest saddle on the lowest route that was found from the adatom's lowest site to a copy of it, less that site's energy. On flat faces, mostly of metals, r²SCAN+rVV10's barriers have a median error of 26% against 87 measurements, which misses our mark of 20%. Only 9 of them weren't on metals."], "members": [{"member": "TiN(111), with a full layer of O in the places of the next N", "note": "Its own record lists a doubt.", "r²SCAN+rVV10": 0.778, "rev-vdW-DF2": 1.027, "RPBE": 0.823}, {"member": "bare TiN(111), ending in Ti", "note": "Its own record lists a doubt.", "rev-vdW-DF2": 0.137, "r²SCAN+rVV10": 0.13, "RPBE": 0.127}], "agreement": {"margin": 0.02, "all methods": {"on_each_member's_sign": {"agree": 2, "disagree": 0}, "on_each_pair's_order": {"agree": 1, "disagree": 0}}, "rev-vdW-DF2 against r²SCAN+rVV10": {"on_each_member's_sign": {"agree": 2, "disagree": 0}, "on_each_pair's_order": {"agree": 1, "disagree": 0}, "mean_difference": 0.128, "mean_absolute_difference_as_percent_of_the_mean_size": 28.2, "mean_absolute_difference_in_changes_between_members_as_percent_of_their_mean_size": 37.3}, "RPBE against r²SCAN+rVV10": {"on_each_member's_sign": {"agree": 2, "disagree": 0}, "on_each_pair's_order": {"agree": 1, "disagree": 0}, "mean_difference": 0.021, "mean_absolute_difference_as_percent_of_the_mean_size": 5.3, "mean_absolute_difference_in_changes_between_members_as_percent_of_their_mean_size": 7.4}}}]}